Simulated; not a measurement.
{"formula": "Ag5Zn3", "space_group": "Cmmm", "property": "plasma frequency and Fermi velocity", "method": {"name": "r²SCAN", "program": "The DFT code and BoltzTraP2 26.3.1", "known_error": "In our tests on 28 metals, its plasma frequencies missed the measured ones by 13% in the median and were mostly too high, most of all in the magnets Fe and FeSn, at 1.7 and 2.6 times the measured."}, "notes": ["BoltzTraP2 interpolated the bands from 5219 irreducible k-points. The sums over the Fermi surface are at 300 K, without spin–orbit coupling. The plasma frequency is Drude's, unscreened. All electrons are taken to have one mean free path λ, which isn't calculated. Correlations that make electrons heavier are left out."], "structure": {"cell": {"a": 7.479, "b": 8.317, "c": 4.119}, "sites": [["Ag", "2a", 0, 0, 0], ["Ag", "4e", 0.25, 0.25, 0], ["Ag", "4h", 0.2713, 0, 0.5], ["Zn", "2b", 0.5, 0, 0], ["Zn", "4j", 0, 0.2369, 0.5]], "relaxed_in": "r²SCAN", "starting_structure": "a calculated one from the Alexandria database"}, "values": {"plasma_frequency_eV": 8.39, "rms_fermi_velocity_1e5_m_per_s": 12.9, "resistivity_times_mean_free_path_1e-16_ohm_m2": 9.36, "lowest_plasma_frequency_eV": 7.67, "highest_plasma_frequency_eV": 9.04, "resistivity_times_mean_free_path_along_best_axis_1e-16_ohm_m2": 8.18, "resistivity_times_mean_free_path_along_worst_axis_1e-16_ohm_m2": 11.0}, "ground_state": {"method": "r²SCAN", "program": "dft", "energy_above_hull_meV_per_atom": 21, "magnetic_order": "none"}, "notes_on_the_results": {"notes": ["The plasma frequency is 9.04 eV along c, 8.41 along b and 7.67 along a, with a root mean square of 8.39. On their own k-mesh, these sums have 0.26 states per eV and atom at the Fermi level.", "The resistivity times λ is 8.18 × 10⁻¹⁶ Ω m² along c, 9.28 along b and 11.0 along a, with a harmonic mean of 9.36."]}, "run_times": {"this_property": ["r²SCAN single point with band energies (8 atoms, 336 k-points, bands at 112 k-points): 16 s on 4 vCPUs (AMD EPYC).", "r²SCAN single point with band energies, 13 runs (8 atoms, 336 k-points): from 8 s (bands at 320 k-points) to 25 s (bands at 1,044 k-points) on 16 vCPUs (AMD EPYC), summing to 3.5 min.", "BoltzTraP2, band interpolation and Boltzmann transport, 4 runs (8 atoms, 5 bands): from 10 s (112 irreducible k-points) to 20 s (1,879 irreducible k-points) on 4 vCPUs (Intel Xeon), summing to 54 s.", "BoltzTraP2, band interpolation and Boltzmann transport (8 atoms, 5 bands, 5,219 irreducible k-points): 80 s on 32 vCPUs (AMD EPYC).", "Together these used 1.7 vCPU-hours."]}}